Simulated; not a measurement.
{"formula": "ZnBe2S3", "space_group": "Fdd2", "property": "Raman spectrum", "method": {"name": "harmonic modes at Γ, from force constants, Born charges and Raman tensors by perturbation theory in r²SCAN, with Placzek's formula for a powder's areas at 532 nm and 300 K, off resonance", "program": "The DFT code, with our own scripts for the modes, their symmetries and their areas", "known_error": "In our tests on 40 insulators, half of 110 measured Raman lines were met within 1.4%, and nine in ten within 7%; the line of largest area was the one that is measured strongest in 8 of 10 crystals (whose spectra we took from memory), and no efficiency was set against a measured one."}, "notes": ["Strongest means of largest area. Widths aren't calculated, and a narrow line may stand taller.", "Only a few kinds of bond are examined in naming a mode's motion, so it may also stretch others.", "Stability away from Γ wasn't calculated.", "The remaining notes are on the crystal's structure and ground state.", "The gap in r²SCAN is typically 20 to 30% too narrow, by our tests."], "caution": "Some of these results are doubtful; see the notes after them.", "values": {"lines_allowed_by_symmetry": 69, "strongest_line_cm-1": 323, "strongest_line_percent_of_area": 19, "strongest_line_efficiency_1e-9_per_cm_per_sr": 43, "total_efficiency_1e-9_per_cm_per_sr": 230, "lines": [{"frequency_cm-1": 88, "symmetry": "A1", "area_percent_of_strongest": 2, "kinetic_energy_and_motion": "Zn 66%, S 31%"}, {"frequency_cm-1": 96, "symmetry": "B2", "area_percent_of_strongest": "<1", "kinetic_energy_and_motion": "Zn 54%, S 40%"}, {"frequency_cm-1": 101, "symmetry": "B1", "area_percent_of_strongest": 3, "kinetic_energy_and_motion": "Zn 79%, S 20%"}, {"frequency_cm-1": 109, "symmetry": "A2", "area_percent_of_strongest": "<1", "kinetic_energy_and_motion": "Zn 76%, S 23%"}, {"frequency_cm-1": 114, "symmetry": "A2", "area_percent_of_strongest": "<1", "kinetic_energy_and_motion": "Zn 72%, S 25%"}, {"frequency_cm-1": 117, "symmetry": "B2", "area_percent_of_strongest": 2, "kinetic_energy_and_motion": "Zn 66%, S 30%"}, {"frequency_cm-1": 122, "symmetry": "B1", "area_percent_of_strongest": "<1", "kinetic_energy_and_motion": "Zn 75%, S 23%"}, {"frequency_cm-1": 124, "symmetry": "A1", "area_percent_of_strongest": 10, "kinetic_energy_and_motion": "Zn 76%, S 22%"}, {"frequency_cm-1": 135, "symmetry": "A2", "area_percent_of_strongest": "<1", "kinetic_energy_and_motion": "Zn 76%, S 21%"}, {"frequency_cm-1": 148, "symmetry": "A1", "area_percent_of_strongest": 39, "kinetic_energy_and_motion": "S 51%, Zn 36%"}, {"frequency_cm-1": 157, "symmetry": "B1", "area_percent_of_strongest": 13, "kinetic_energy_and_motion": "S 55%, Zn 33%"}, {"frequency_cm-1": 158, "symmetry": "B2", "area_percent_of_strongest": 9, "kinetic_energy_and_motion": "S 52%, Zn 36%"}, {"frequency_cm-1": 170, "symmetry": "B2", "area_percent_of_strongest": 7, "kinetic_energy_and_motion": "S 54%, Zn 33%"}, {"frequency_cm-1": 185, "symmetry": "A2", "area_percent_of_strongest": "<1", "kinetic_energy_and_motion": "S 74%, Be 19%"}, {"frequency_cm-1": 188, "symmetry": "B1", "area_percent_of_strongest": 2, "kinetic_energy_and_motion": "S 74%, Be 19%"}, {"frequency_cm-1": 195, "symmetry": "A1", "area_percent_of_strongest": 20, "kinetic_energy_and_motion": "S 60%, Zn 24%, Be 16%"}, {"frequency_cm-1": 208, "symmetry": "A2", "area_percent_of_strongest": 1, "kinetic_energy_and_motion": "S 75%, Be 17%"}, {"frequency_cm-1": 214, "symmetry": "B1", "area_percent_of_strongest": 2, "kinetic_energy_and_motion": "S 81%, Be 18%"}, {"frequency_cm-1": 232, "symmetry": "B2", "area_percent_of_strongest": 1, "kinetic_energy_and_motion": "S 73%, Be 17%"}, {"frequency_cm-1": 233, "symmetry": "A2", "area_percent_of_strongest": "<1", "kinetic_energy_and_motion": "S 77%, Be 18%"}, {"frequency_cm-1": 237, "symmetry": "B1", "area_percent_of_strongest": "<1", "kinetic_energy_and_motion": "S 83%, Be 16%"}, {"frequency_cm-1": 252, "symmetry": "B1", "area_percent_of_strongest": "<1", "kinetic_energy_and_motion": "S 79%"}, {"frequency_cm-1": 257, "symmetry": "B2", "area_percent_of_strongest": "<1", "kinetic_energy_and_motion": "S 74%"}, {"frequency_cm-1": 259, "symmetry": "A1", "area_percent_of_strongest": 12, "kinetic_energy_and_motion": "S 76%, Be 17%"}, {"frequency_cm-1": 285, "symmetry": "B2", "area_percent_of_strongest": "<1", "kinetic_energy_and_motion": "S 78%"}, {"frequency_cm-1": 294, "symmetry": "A1", "area_percent_of_strongest": 3, "kinetic_energy_and_motion": "S 70%, Zn 27%"}, {"frequency_cm-1": 303, "symmetry": "B1", "area_percent_of_strongest": "<1", "kinetic_energy_and_motion": "S 75%, Zn 20%"}, {"frequency_cm-1": 308, "symmetry": "A2", "area_percent_of_strongest": 2, "kinetic_energy_and_motion": "S 79%, Zn 18%"}, {"frequency_cm-1": 316, "symmetry": "B2", "area_percent_of_strongest": "<1", "kinetic_energy_and_motion": "S 92%"}, {"frequency_cm-1": 319, "symmetry": "B1", "area_percent_of_strongest": 4, "kinetic_energy_and_motion": "S 79%, Zn 19%"}, {"frequency_cm-1": 323, "symmetry": "A1", "area_percent_of_strongest": 100, "kinetic_energy_and_motion": "S 98%"}, {"frequency_cm-1": 325, "symmetry": "A2", "area_percent_of_strongest": "<1", "kinetic_energy_and_motion": "S 97%"}, {"frequency_cm-1": 330, "symmetry": "A1", "area_percent_of_strongest": 89, "kinetic_energy_and_motion": "S 97%"}, {"frequency_cm-1": 331, "symmetry": "B1", "area_percent_of_strongest": 6, "kinetic_energy_and_motion": "S 81%, Zn 18%"}, {"frequency_cm-1": 331, "symmetry": "B2", "area_percent_of_strongest": 5, "kinetic_energy_and_motion": "S 86%"}, {"frequency_cm-1": 332, "symmetry": "A2", "area_percent_of_strongest": "<1", "kinetic_energy_and_motion": "S 86%"}, {"frequency_cm-1": 333, "symmetry": "A1", "area_percent_of_strongest": 12, "kinetic_energy_and_motion": "S 86%"}, {"frequency_cm-1": 344, "symmetry": "B2", "area_percent_of_strongest": 19, "kinetic_energy_and_motion": "S 86%"}, {"frequency_cm-1": 349, "symmetry": "A2", "area_percent_of_strongest": "<1", "kinetic_energy_and_motion": "S 83%"}, {"frequency_cm-1": 356, "symmetry": "A2", "area_percent_of_strongest": "<1", "kinetic_energy_and_motion": "S 96%"}, {"frequency_cm-1": 357, "symmetry": "A1", "area_percent_of_strongest": 16, "kinetic_energy_and_motion": "S 87%"}, {"frequency_cm-1": 361, "symmetry": "B1", "area_percent_of_strongest": 4, "kinetic_energy_and_motion": "S 96%"}, {"frequency_cm-1": 362, "symmetry": "A1", "area_percent_of_strongest": 40, "kinetic_energy_and_motion": "S 93%"}, {"frequency_cm-1": 363, "symmetry": "A2", "area_percent_of_strongest": "<1", "kinetic_energy_and_motion": "S 94%"}, {"frequency_cm-1": 364, "symmetry": "B2", "area_percent_of_strongest": 6, "kinetic_energy_and_motion": "S 95%"}, {"frequency_cm-1": 467, "symmetry": "B1", "area_percent_of_strongest": 3, "kinetic_energy_and_motion": "Be 83%, S 17%; stretches Be–S"}, {"frequency_cm-1": 470, "symmetry": "B2", "area_percent_of_strongest": "<1", "kinetic_energy_and_motion": "Be 81%, S 19%; stretches Be–S"}, {"frequency_cm-1": 477, "symmetry": "A1", "area_percent_of_strongest": 2, "kinetic_energy_and_motion": "Be 81%, S 19%; stretches Be–S"}, {"frequency_cm-1": 478, "symmetry": "A2", "area_percent_of_strongest": 3, "kinetic_energy_and_motion": "Be 78%, S 22%; stretches Be–S"}, {"frequency_cm-1": 479, "symmetry": "B1", "area_percent_of_strongest": 3, "kinetic_energy_and_motion": "Be 83%, S 17%; stretches Be–S"}, {"frequency_cm-1": 489, "symmetry": "B2", "area_percent_of_strongest": "<1", "kinetic_energy_and_motion": "Be 86%; stretches Be–S"}, {"frequency_cm-1": 495, "symmetry": "A1", "area_percent_of_strongest": 11, "kinetic_energy_and_motion": "Be 83%, S 17%; stretches Be–S"}, {"frequency_cm-1": 501, "symmetry": "B1", "area_percent_of_strongest": 8, "kinetic_energy_and_motion": "Be 81%, S 19%; stretches Be–S"}, {"frequency_cm-1": 513, "symmetry": "A2", "area_percent_of_strongest": 3, "kinetic_energy_and_motion": "Be 87%; stretches Be–S"}, {"frequency_cm-1": 514, "symmetry": "B2", "area_percent_of_strongest": 8, "kinetic_energy_and_motion": "Be 83%, S 17%; stretches Be–S"}, {"frequency_cm-1": 518, "symmetry": "A1", "area_percent_of_strongest": 7, "kinetic_energy_and_motion": "Be 81%, S 19%; stretches Be–S"}, {"frequency_cm-1": 528, "symmetry": "B2", "area_percent_of_strongest": "<1", "kinetic_energy_and_motion": "Be 96%; stretches Be–S"}, {"frequency_cm-1": 532, "symmetry": "B1", "area_percent_of_strongest": 7, "kinetic_energy_and_motion": "Be 89%; stretches Be–S"}, {"frequency_cm-1": 538, "symmetry": "B2", "area_percent_of_strongest": 5, "kinetic_energy_and_motion": "Be 83%, S 17%; stretches Be–S"}, {"frequency_cm-1": 540, "symmetry": "A2", "area_percent_of_strongest": 2, "kinetic_energy_and_motion": "Be 84%, S 16%; stretches Be–S"}, {"frequency_cm-1": 540, "symmetry": "B1", "area_percent_of_strongest": 1, "kinetic_energy_and_motion": "Be 87%; stretches Be–S"}, {"frequency_cm-1": 555, "symmetry": "A1", "area_percent_of_strongest": 7, "kinetic_energy_and_motion": "Be 87%; stretches Be–S"}, {"frequency_cm-1": 561, "symmetry": "B2", "area_percent_of_strongest": 11, "kinetic_energy_and_motion": "Be 90%; stretches Be–S"}, {"frequency_cm-1": 563, "symmetry": "B1", "area_percent_of_strongest": 11, "kinetic_energy_and_motion": "Be 90%; stretches Be–S"}, {"frequency_cm-1": 565, "symmetry": "A1", "area_percent_of_strongest": 2, "kinetic_energy_and_motion": "Be 94%; stretches Be–S"}, {"frequency_cm-1": 565, "symmetry": "B2", "area_percent_of_strongest": 6, "kinetic_energy_and_motion": "Be 93%; stretches Be–S"}, {"frequency_cm-1": 574, "symmetry": "A2", "area_percent_of_strongest": "<1", "kinetic_energy_and_motion": "Be 87%; stretches Be–S"}, {"frequency_cm-1": 598, "symmetry": "A2", "area_percent_of_strongest": "<1", "kinetic_energy_and_motion": "Be 93%; stretches Be–S"}, {"frequency_cm-1": 609, "symmetry": "B1", "area_percent_of_strongest": 3, "kinetic_energy_and_motion": "Be 85%; stretches Be–S"}], "optical_modes_by_where_symmetry_allows_them": {"Raman": "17A2", "Raman and infrared": "16A1 + 18B1 + 18B2"}, "mean_electronic_permittivity": 5.14}, "structure": {"cell": {"a": 7.148, "b": 21.424, "c": 10.031}, "sites": [["Zn", "16b", 0.0017, 0.1696, 0], ["Be", "8a", 0, 0, 0.0005], ["Be", "8a", 0, 0, 0.4999], ["Be", "16b", 0.0009, 0.1656, 0.4991], ["S", "16b", 0.0018, 0.2576, 0.1332], ["S", "16b", 0.0161, 0.4212, 0.6233], ["S", "16b", 0.0162, 0.0825, 0.6174]], "relaxed_in": "r²SCAN", "starting_structure": "a calculated one from the Alexandria database"}, "ground_state": {"method": "r²SCAN", "program": "dft", "energy_above_hull_meV_per_atom": 19, "magnetic_order": "none"}, "notes_on_the_results": {"notes": ["The line at 330 cm⁻¹ is 89% as strong as the strongest, so a small error could make them change places.", "In the vibration at 323 cm⁻¹, with the largest move of an atom taken as 0.1 Å, the first-order changes of length include −0.06 to +0.07 Å for Be–S (2.09 to 2.15 Å long, and changing most at 2.15) and +0.02 to +0.08 Å for Zn–S (2.30 to 2.31 Å long).", "Polar modes are given at their transverse frequencies, with only the Raman area that is scattered within about 15 cm⁻¹ of those. Their longitudinal and oblique waves scatter at other frequencies, up to 622 cm⁻¹, and are left out of the lines, the total and the shares."]}, "run_times": {"this_property": ["r²SCAN DFPT Γ-point phonons, permittivity and Born charges with their ground state (24 atoms, 32 k-points, further k-points of its own for the field's response): 78 s on 16 vCPUs (AMD EPYC).", "r²SCAN DFPT Raman tensors and χ⁽²⁾ with their ground state (24 atoms, 9 k-points, 5×5×5 k-mesh for the density and further k-points of its own for the field's response): 3.9 min on 16 vCPUs (AMD EPYC).", "Together these used 82 vCPU-minutes."]}}